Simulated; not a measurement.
{"formula": "Zn(OH)2", "space_group": "P2_12_12_1", "property": "vacancy", "of": {"defect": "Zn vacancy", "charge": 0}, "method": {"name": "r²SCAN supercell, relaxed in a fixed cell", "program": "dft", "known_error": "In 25 pure metals the vacancy's energy was 0.3 eV from the measured one on average and up to 1.1 eV off, and five vacancies other than O's in compounds with a gap were 0.2 to 1.1 eV too low; no alloy or metallic compound was checked, and of magnetic compounds only two oxides, whose O vacancies were 0.3 and 0.9 eV too high."}, "notes": ["It is in a supercell of 120 atoms that repeats every 11.0 Å.", "In the compound the chemical potential of Zn is at most its element's, and wherever it is lower, the vacancy costs less by as much.", "Only the neutral defect was calculated, though in a crystal with a gap a charged one may cost less.", "The remaining notes are on the crystal's structure and ground state.", "The gap in r²SCAN is typically 20 to 30% too narrow, by our tests."], "caution": "Some of these results are doubtful; see the notes after them.", "values": {"formation_energy_with_its_atom_put_in_its_element_eV": 5.75, "element_as": "hcp Zn (space group P6_3/mmc)", "change_of_net_moment_muB": 0.0}, "structure": {"cell": {"a": 4.834, "b": 5.075, "c": 8.533}, "sites": [["Zn", "4a", 0.0717, 0.1471, 0.1238], ["O", "4a", 0.1155, 0.6176, 0.5789], ["O", "4a", 0.1759, 0.8175, 0.2238], ["H", "4a", 0.0325, 0.1391, 0.8427], ["H", "4a", 0.2487, 0.68, 0.1537]], "relaxed_in": "r²SCAN", "starting_structure": "a measured one, of the deuterated compound, from the Crystallography Open Database"}, "ground_state": {"method": "r²SCAN", "program": "dft", "energy_above_hull_meV_per_atom": 0, "magnetic_order": "none"}, "notes_on_the_results": {"notes": ["With no atom moved, it would take 8.31 eV in a run without spin, and perhaps far less with spin.", "Relaxing moves the nearest atoms: 4 O by between 0.77 Å inwards and 0.34 Å outwards. That counts only the distance from the site, and the whole move is up to 1.24 Å. The distances that shorten by 0.4 Å or more, to under 3.6 Å, are 1 H–O from 3.30 to 1.00 Å, 1 O–O from 3.08 to 1.48 Å, 1 O–Zn from 3.55 to 2.81 Å, 1 H–Zn from 2.84 to 2.39 Å, 1 O–Zn from 4.30 to 3.12 Å, 1 H–Zn from 5.01 to 2.80 Å and 16 more, which may include new bonds. One further H atom moves by 2.6 Å.", "The crystal's gap in r²SCAN is 3.43 eV, and the vacancy leaves 4.0 electrons in it, about 0.5 eV above the valence band. Further filled levels lie up to about 0.1 eV above the valence band.", "A learned potential (PET-OMat) gave DFT its first guess. It also pushed the atoms around this vacancy to look for other minima, and the lowest that it reached in that way led DFT to the same energy as another starting structure. Four further starting structures for DFT had a new bond between two of the vacancy's anions. One of those gave the lowest form. Also relaxed: the same site from a starting structure with bonded anions, 0.08 eV higher (its largest move is H's 2.31 Å, its shortest new contact is H–O at 1.05 Å and its highest filled level lies about 0.8 eV above the valence band); the same site from a starting structure with bonded anions, 0.46 eV higher (its largest move is H's 2.35 Å, its shortest new contact is H–O at 1.02 Å and its highest filled level lies about 0.5 eV above the valence band); the same site from its first guess, 1.58 eV higher (its largest move is H's 1.49 Å); the same site from the undistorted crystal, 1.60 eV higher."]}, "run_times": {"this_property": ["The learned potential PET-OMat, relaxations of a supercell with a vacancy (119 atoms, 1 defect position): 6.3 min on 16 vCPUs (AMD EPYC).", "r²SCAN relaxation in a fixed cell, 11 runs (9 k-points): from 34 s (120 atoms, 5 steps) to 3.4 min (119 atoms, spin-polarised, 12 steps) on 16 vCPUs (AMD EPYC), summing to 18 min.", "r²SCAN single point, 24 runs (119 atoms): from 28 s (12 k-points) to 1.9 min (9 k-points, spin-polarised) on 16 vCPUs, summing to 24 min.", "r²SCAN single point, 2 runs (20 atoms): 12 s (54 k-points) and 14 s (72 k-points) on 4 vCPUs (AMD EPYC).", "Together these used 13 vCPU-hours.", "Its runs, timed or not, include those on the perfect crystal, but not any shared ones behind its element's energy."]}}